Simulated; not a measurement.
{"formula": "Ba2Pt3AuGa4", "space_group": "P-4m2", "property": "electric field gradients and quadrupole couplings", "method": {"name": "r²SCAN", "program": "dft", "known_error": "These runs use's own PAW data, which differ from the ground state's."}, "notes": ["The gradients are for atoms at rest. Vzz is the tensor's principal value of largest size. A coupling is the size of eQVzz/h, for the isotope's tabulated quadrupole moment Q (Stone, IAEA, INDC(NDS)-0833, 2021). A site's number counts its element's sites in the structure's order.", "Spin–orbit coupling is left out, which can move the gradients at and beside Pt and Au. In our tests it moved some heavy elements' by next to nothing, and Bi's in Bi₂Se₃ by over half."], "caution": "Some of these results are doubtful; see the notes after them.", "structure": {"cell": {"a": 4.572, "c": 10.266}, "sites": [["Ba", "2g", 0, 0.5, 0.249], ["Pt", "1a", 0, 0, 0], ["Pt", "2g", 0, 0.5, 0.6214], ["Au", "1b", 0.5, 0.5, 0], ["Ga", "1c", 0.5, 0.5, 0.5], ["Ga", "1d", 0, 0, 0.5], ["Ga", "2g", 0, 0.5, 0.8769]], "relaxed_in": "r²SCAN", "starting_structure": "a calculated one from the Alexandria database"}, "values": {"sites": {"Ba": {"Vzz_1e21_V_per_m2": 0.73, "asymmetry": 0.18, "isotope": "137Ba", "quadrupole_coupling_size_MHz": 4.16, "highest_NQR_line_MHz": 2.09}, "Pt1": {"Vzz_1e21_V_per_m2": 19.2, "asymmetry": 0.0}, "Pt2": {"Vzz_1e21_V_per_m2": -10.8, "asymmetry": 0.05}, "Au": {"Vzz_1e21_V_per_m2": 23.3, "asymmetry": 0.0, "Vzz_axis": "along c", "isotope": "197Au", "quadrupole_coupling_size_MHz": 308, "highest_NQR_line_MHz": 154}, "Ga1": {"Vzz_1e21_V_per_m2": 0.87, "asymmetry": 0.0, "isotope": "69Ga", "quadrupole_coupling_size_MHz": 3.6, "highest_NQR_line_MHz": 1.8}, "Ga2": {"Vzz_1e21_V_per_m2": 0.32, "asymmetry": 0.0, "isotope": "69Ga", "quadrupole_coupling_size_MHz": 1.33, "highest_NQR_line_MHz": 0.663}, "Ga3": {"Vzz_1e21_V_per_m2": -3.08, "asymmetry": 0.86, "isotope": "69Ga", "quadrupole_coupling_size_MHz": 12.7, "highest_NQR_line_MHz": 7.1}}}, "ground_state": {"method": "r²SCAN", "program": "dft", "energy_above_hull_meV_per_atom": 42, "magnetic_order": "none"}, "notes_on_the_results": {"notes": ["By Löwdin's projections in the DFT code, Au's d orbitals hold 9.60 electrons, and dxy + dx²−y² − (dxz + dyz)/2 − dz² is −0.01, with z along the axis of Vzz. These counts move charge from anions to cations, so they compare only between sites with like neighbours, and to about 0.03 electron. A positive imbalance makes Vzz more positive, but uneven p orbitals, which aren't counted, often outweigh it.", "The gradient at Pt1 and Pt2 is what is left of large parts that cancel.", "The gradient at Au is less sure than the known error says. Those of linear gold(I) were 11 to 38% too small, and those of square-planar gold(III) up to 1.9 mm/s off, most of all where the measured one is near zero.", "At Ba, Pt1, Pt2, Ga1, Ga2 and Ga3, a coarser mesh of k-points may change the gradient by up to a quarter, or by 0.04 × 10²¹ V/m² where it is small.", "We haven't compared a gradient at Pt1 and Pt2 with measurement, so the known error doesn't cover it.", "Where the asymmetry is near 1, Vzz's sign and axis say little."]}, "run_times": {"this_property": ["r²SCAN single point with electric field gradients (10 atoms, 1,960 k-points): 83 s on 4 vCPUs (Intel Xeon).", "r²SCAN single point with electric field gradients on a coarser k-mesh as a check (10 atoms, 968 k-points): 32 s on 4 vCPUs (Intel Xeon).", "r²SCAN single point (10 atoms, 432 k-points): 50 s on 4 vCPUs (AMD EPYC).", "Together these used 11 vCPU-minutes."]}}